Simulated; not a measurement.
{"formula": "CuB2O4", "space_group": "I-42d", "property": "the electronic and static permittivities, Born charges and optical vibrations at Γ", "method": {"name": "the dielectric response, starting from the crystal as relaxed in LDA", "program": "our DFT code", "run_in": "LDA", "as_run": ["Our DFT code calculated the response to a field and the vibrations at Γ by perturbation theory in LDA, for the relaxed crystal, in its magnetic order and averaged over that order's domains."], "by_quantity": ["birefringence: LDA, of the electrons alone, at long wavelengths; in size", "refractive index: LDA, of the electrons alone, at long wavelengths"], "in_general": "Perturbation theory gives the electronic permittivity and, except in most magnets, the Born charges. Where it can't take the ground state's functional, another stands in. Harmonic vibrations give the ions' part. Against measurements, r²SCAN's electronic permittivity was typically 5% off (HSE06's 2%), at worst 31% high or 66% low, and the top frequency 3%. Across 120 crystals, r²SCAN's static permittivity was typically 4% off below 20, and 21% above. Our DFT code gives the electrons' response and force constants. A repeat uses VASP. Our own scripts take slopes where runs give only forces or Berry phases, impose symmetry and sum rules, find the modes, and apply Gonze and Lee's formulas.", "caveats": ["In our tests r²SCAN's ε∞ was 7% above measurement in GaAs, but 29% in Cu₂O, whose band edge has d states."]}, "notes": ["Our DFT code calculated the response to a field and the vibrations at Γ by perturbation theory in LDA, for the relaxed crystal, in its magnetic order and averaged over that order's domains."], "caution": "Some of these results are doubtful; see the notes after them.", "values": {"electronic_permittivity": 6.07, "static_permittivity": 8.5, "refractive_index": 2.464, "birefringence": 0.335, "lowest_optical_vibration_at_Γ_in_cm⁻¹": 109, "highest_vibration_at_Γ_without_the_longitudinal_shift_in_cm⁻¹": 1191, "highest_vibration_at_Γ_with_the_longitudinal_shift_in_cm⁻¹": 1191}, "structure": {"cell": {"a": 11.368, "c": 5.558}, "sites": [["Cu", "4a", 0, 0, 0], ["Cu", "8d", 0.4179, 0.25, 0.125], ["B", "8d", 0.9991, 0.25, 0.125], ["B", "16e", 0.1474, 0.6848, 0.4475], ["O", "8d", 0.2532, 0.25, 0.125], ["O", "8d", 0.5827, 0.25, 0.125], ["O", "16e", 0.0704, 0.6577, 0.2424], ["O", "16e", 0.0738, 0.1884, 0.2997]], "relaxed_in": "LDA", "starting_structure": "a measured one from the Crystallography Open Database"}, "notes_on_the_results": {"notes": ["Electronic permittivity ε∞, with the ions held: 6.61 in the plane of a and b and 5.00 along c, with a mean of 6.07. Well below the gap and above the vibrations, the mean gives a refractive index of 2.464, and the birefringence is 0.335, with the lower index for a field along c. In LDA, whose gaps are usually too narrow, the least direct gap is only 0.49 eV, so the index and the figures that follow from it may be too large. In our tests r²SCAN's ε∞ was 7% above measurement in GaAs, but 29% in Cu₂O, whose band edge has d states.", "Born charges in e, as means over directions, with their range over an element's sites: Cu +1.75 to +1.76, B +2.40 to +2.47, O −1.70 to −1.60.", "Static permittivity, with the ions free and the cell held: 8.98 in the plane of a and b and 7.62 along c, with a mean of 8.53. Of the 2.46 that the ions add to the mean, 0.43 comes from the vibration at 995 cm⁻¹ (kinetic energy 71% B and 29% O), 0.29 from that at 955 cm⁻¹ (54% B and 46% O) and 0.29 from that at 941 cm⁻¹ (52% B and 48% O). The lowest vibration that adds 0.1 or more is at 276 cm⁻¹ (68% O and 28% Cu), and adds 0.14. The polar vibrations' mean frequency, weighted by what each adds and taken over inverse squares, is 448 cm⁻¹. That leaves out those under 212 cm⁻¹, which together add only 0.01.", "Optical vibrations at Γ, without the longitudinal shift, run from 109 to 1191 cm⁻¹, and number 123. The lowest one's kinetic energy is 71% Cu and 24% O, and the highest one's 79% B and 21% O. With the field that a long polar wave brings, the polar vibrations reach 1162 cm⁻¹ at most, so the highest frequency is still the 1191 of one that isn't polar."], "on_the_method": {"caveats": ["In LDA, whose gaps are usually too narrow, the least direct gap is only 0.49 eV, so the index and the figures that follow from it may be too large."]}}, "run_times": {"this_calculation": ["Our DFT code, LDA DFPT Γ-point phonons, permittivity and Born charges with their ground state (42 atoms, 160 k-points, 640-point k-mesh for the field's response in a reduced basis, spin-polarised): 2.1 h on 32 vCPUs (AMD EPYC)."]}}